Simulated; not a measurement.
{"formula": "Y2Pd2Zn15", "space_group": "R-3m", "property": "orbital make-up of the electronic states", "method": {"name": "r²SCAN, with Löwdin's projections of the states", "program": "our DFT code", "known_error": "In our tests on 61 crystals, our DFT code and VASP agreed within 0.05 eV on a centre and 1 point on a share nine times in ten, but another choice of orbitals often changes a share by 10 to 60% of itself, and typically moves a centre by 0.1 eV, or by 0.3 for an early metal's d and 0.7 for a metal's p."}, "notes": ["Our DFT code projects the states on free atoms' orbitals, made orthogonal by Löwdin's method, and our own script averages over energy, so counts and shares are approximate.", "A shell's centre is the mean energy of the middle 80% of its filled states, over all its element's atoms, and its marks are the means around their 10% and 90% points. Its count includes its share of the bonds, so a formally empty shell has one too.", "In our tests against measurement (in arXiv:1505.05245 and arXiv:2007.11150), r²SCAN put the d states of Zn and Cd 1.6 to 3.2 eV too high.", "Energies are from the Fermi level, and states are counted down to −12 eV, or −17 for Y 4d and Zn 3d. A shell may have gaps between its marks, so its centre is a mean and needn't be a level. Weight in a distant band can pull a mark far out, and the centre too.", "Densities of states are of both spins, and are converged to about 5%, except beside narrow peaks and in dips. Those at the Fermi level are averaged over about 0.1 eV, so beside a steep edge they take in its tail.", "The d shell of Y is wide enough to take in part of the neighbours' states, so its weight in the filled states and at the Fermi level can be too high."], "caution": "Some of these results are doubtful; see the notes after them.", "structure": {"cell": {"a": 8.898, "c": 12.893}, "sites": [["Y", "6c", 0, 0, 0.3384], ["Pd", "6c", 0, 0, 0.1099], ["Zn", "9d", 0.5, 0, 0.5], ["Zn", "18f", 0.2888, 0, 0], ["Zn", "18h", 0.1636, 0.8364, 0.4862]], "relaxed_in": "r²SCAN", "starting_structure": "a calculated one from the Alexandria database"}, "values": {"filled_shells": {"Y 4d": {"electrons_per_atom": 2.8, "centre_eV": -2.17, "lower_mark_eV": -6.7, "upper_mark_eV": -0.3}, "Pd 4d": {"electrons_per_atom": 9.5, "centre_eV": -3.13, "lower_mark_eV": -4.9, "upper_mark_eV": -1.8}, "Zn 3d": {"electrons_per_atom": 10.0, "centre_eV": -7.69, "lower_mark_eV": -8.4, "upper_mark_eV": -7.1}}, "states_at_the_fermi_level_per_eV_per_atom": 0.36, "mean_states_per_eV_per_atom_in_ranges_from_the_fermi_level": {"−1.5 to 0 eV": 0.37, "−0.3 to 0 eV": 0.34, "0 to 0.3 eV": 0.35, "0 to 1.5 eV": 0.25}, "shares_at_the_fermi_level_percent": {"Y 4d": 32, "Pd 4d": 7, "Zn 3d": 2, "the rest": 59}, "states_at_the_fermi_level_per_eV_per_atom_of_its_element": {"Y 4d": 1.09, "Pd 4d": 0.22, "Zn 3d": 0.009}}, "ground_state": {"method": "r²SCAN", "program": "our DFT code", "energy_above_hull_meV_per_atom": 6, "magnetic_order": "none"}, "notes_on_the_results": {"notes": ["Within 1.5 eV of the Fermi level the density of states, per eV and atom and averaged over about 0.1 eV, is highest (0.44) at −1.20 eV. Within 1.5 eV of the Fermi level it is lowest (0.19) at +1.40 eV.", "The rest of the states lies in shells that aren't named, such as most elements' outer s, or in no orbital, as between the atoms. At the Fermi level it is so large that the named shells are a poor description. Most metals' empty p shells aren't projected on, so their neighbours' counts and shares take in part of that weight."]}, "run_times": {"this_property": ["Our DFT code, r²SCAN single point with density of states (19 atoms, 6×6×6 k-mesh, 10×10×10 k-mesh for the density of states): 22 s on 16 vCPUs (AMD EPYC)."]}}